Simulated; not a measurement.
{"formula": "LiAgSe", "space_group": "Fddd", "property": "effective masses", "method": {"name": "r²SCAN without spin–orbit coupling or phonons, as the bare bands' conductivity masses, averaged over each edge's carriers at 300 K", "program": "Our DFT code and BoltzTraP2 26.3.1", "known_error": "In our tests against HSE06 with spin–orbit coupling, r²SCAN's mean masses were 8% off for the electrons of 12 semiconductors and 13% off for the holes of nine, which were mostly too light."}, "notes": ["A carrier's mass is the harmonic mean over directions.", "The distance to the next band is the least at one k-point, among the states within 0.1 eV of the edge.", "The remaining notes are on the crystal's structure and ground state.", "r²SCAN puts Cu's and Ag's filled d levels too high, so such a compound's gap is typically 0.6 to 1.1 eV too narrow, and can close."], "structure": {"origin_choice": 2, "cell": {"a": 8.685, "b": 9.67, "c": 12.256}, "sites": [["Li", "16g", 0.125, 0.125, 0.4853], ["Ag", "16c", 0, 0, 0], ["Se", "16f", 0.125, 0.4195, 0.125]], "relaxed_in": "r²SCAN", "starting_structure": "a calculated one from the Alexandria database"}, "values": {"electron_mass_mₑ": 0.29, "electron_masses_by_direction_mₑ": {"along b": 0.2, "along c": 0.3, "along a": 0.55}, "electron_density_of_states_mass_mₑ": 0.31, "effective_density_of_conduction_states_at_300_K_per_cm3": 4.4e+18, "conduction_bottom_at": "Γ", "distance_to_the_next_conduction_band_eV": 0.1, "hole_mass_mₑ": 0.62, "hole_masses_by_direction_mₑ": {"along a": 0.24, "along b": 2.6, "along c": 4.4}, "hole_density_of_states_mass_mₑ": 1.4, "effective_density_of_valence_states_at_300_K_per_cm3": 4.2e+19, "valence_top_at": "Γ", "distance_to_the_next_valence_band_eV": 0.35}, "ground_state": {"method": "r²SCAN", "program": "our DFT code", "energy_above_hull_meV_per_atom": 25, "magnetic_order": "none"}, "repeats": [{"of": "a calculation of effective masses", "report": ["Carrier masses, on the structure that our DFT code relaxed, by BoltzTraP2 on VASP's bands in r²SCAN without spin–orbit coupling, whose gap is 1.89 eV. They are averaged over the carriers in all of a band edge's valleys at 300 K, with one relaxation time.", "Electrons, whose edge lies at Γ: 0.20 mₑ along b, 0.30 along c and 0.55 along a, with a harmonic mean of 0.29. Their density-of-states mass, with all bands and valleys, is 0.31 mₑ. At the edge's own wavevector, the next band lies 0.13 eV higher. Among the states within 0.1 eV of the edge, that vertical distance falls to about 0.09 eV.", "Holes, whose edge lies at Γ: 0.24 mₑ along a, 2.55 along b and 4.37 along c, with a harmonic mean of 0.62. Their density-of-states mass, with all bands and valleys, is 1.39 mₑ. At the edge's own wavevector, the next band lies 0.57 eV lower. Among the states within 0.1 eV of the edge, that vertical distance falls to about 0.35 eV.", "Each run chooses its own uniform k-mesh, which here has 200 points, so part of any difference from another run may be the mesh's."], "run_times": {"this_calculation": ["BoltzTraP2, band interpolation and Boltzmann transport (12 atoms, 5 bands, 700 irreducible k-points): 23 s on 4 vCPUs (AMD EPYC)."]}}], "run_times": {"this_property": ["Our DFT code, r²SCAN single point with band energies (12 atoms, 45 k-points, bands at 45 k-points): 18 s on 4 vCPUs (Intel Xeon).", "Our DFT code, r²SCAN single point with band energies, 5 runs (12 atoms, 45 k-points): from 13 s (bands at 228 k-points) to 22 s (bands at 320 k-points) on 16 vCPUs (Intel Xeon), summing to 86 s.", "BoltzTraP2, band interpolation and Boltzmann transport (12 atoms, 5 bands, 700 irreducible k-points): 17 s on 4 vCPUs (AMD EPYC).", "Together these used 25 vCPU-minutes."]}}